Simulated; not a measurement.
{"formula": "Rh4ZnAl5", "space_group": "P4/mmm", "property": "orbital make-up of the electronic states", "method": {"name": "r²SCAN, with Löwdin's projections of the states", "program": "our DFT code", "known_error": "In our tests on 61 crystals, our DFT code and VASP agreed within 0.05 eV on a centre and 1 point on a share nine times in ten, but another choice of orbitals often changes a share by 10 to 60% of itself, and typically moves a centre by 0.1 eV, or by 0.3 for an early metal's d and 0.7 for a metal's p."}, "notes": ["Our DFT code projects the states on free atoms' orbitals, made orthogonal by Löwdin's method, and our own script averages over energy, so counts and shares are approximate.", "A shell's centre is the mean energy of the middle 80% of its filled states, over all its element's atoms, and its marks are the means around their 10% and 90% points. Its count includes its share of the bonds, so a formally empty shell has one too.", "In our tests against measurement (in arXiv:1505.05245 and arXiv:2007.11150), r²SCAN put the d states of Zn and Cd 1.6 to 3.2 eV too high.", "Energies are from the Fermi level, and states are counted down to −12 eV, or −17 for Zn 3d and Al 3p. A shell may have gaps between its marks, so its centre is a mean and needn't be a level. Weight in a distant band can pull a mark far out, and the centre too.", "Densities of states are of both spins, and are converged to about 5%, except beside narrow peaks and in dips. Those at the Fermi level are averaged over about 0.1 eV, so beside a steep edge they take in its tail.", "The rest of the states lies in shells that aren't named, such as most elements' outer s, or in no orbital, as between the atoms. Most metals' empty p shells aren't projected on, so their neighbours' counts and shares take in part of that weight."], "structure": {"cell": {"a": 2.998, "c": 15.014}, "sites": [["Rh", "2g", 0, 0, 0.2003], ["Rh", "2g", 0, 0, 0.4009], ["Zn", "1a", 0, 0, 0], ["Al", "1d", 0.5, 0.5, 0.5], ["Al", "2h", 0.5, 0.5, 0.1067], ["Al", "2h", 0.5, 0.5, 0.302]], "relaxed_in": "r²SCAN", "starting_structure": "a calculated one from the Alexandria database"}, "values": {"filled_shells": {"Rh 4d": {"electrons_per_atom": 8.5, "centre_eV": -3.54, "lower_mark_eV": -5.9, "upper_mark_eV": -1.8}, "Zn 3d": {"electrons_per_atom": 9.9, "centre_eV": -8.47, "lower_mark_eV": -8.9, "upper_mark_eV": -7.9}, "Al 3p": {"electrons_per_atom": 2.2, "centre_eV": -4.85, "lower_mark_eV": -8.6, "upper_mark_eV": -1.6}}, "states_at_the_fermi_level_per_eV_per_atom": 0.3, "mean_states_per_eV_per_atom_in_ranges_from_the_fermi_level": {"−1.5 to 0 eV": 0.22, "−0.3 to 0 eV": 0.27, "0 to 0.3 eV": 0.38, "0 to 1.5 eV": 0.35}, "shares_at_the_fermi_level_percent": {"Rh 4d": 51, "Al 3p": 30, "Zn 3d": 1, "the rest": 19}, "states_at_the_fermi_level_per_eV_per_atom_of_its_element": {"Rh 4d": 0.38, "Zn 3d": 0.016, "Al 3p": 0.18}}, "ground_state": {"method": "r²SCAN", "program": "our DFT code", "energy_above_hull_meV_per_atom": 51, "magnetic_order": "none"}, "notes_on_the_results": {"notes": ["Within 1.5 eV of the Fermi level the density of states, per eV and atom and averaged over about 0.1 eV, is highest (0.51) at +0.35 eV. It stays above half of that from −0.23 to +1.33 eV. Within 1.5 eV of the Fermi level it is lowest (0.17) at −0.75 eV."]}, "run_times": {"this_property": ["Our DFT code, r²SCAN single point with density of states (10 atoms, 432 k-points, 2,420-point k-mesh for the density of states): 17 s on 16 vCPUs (Intel Xeon)."]}}